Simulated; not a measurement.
{"formula": "CaMnSbO6", "space_group": "P-31c", "property": "phonon spectrum", "method": {"name": "harmonic phonons by finite displacements in r²SCAN+U", "program": "The DFT code for the forces and phonopy 4.13 for the interpolation, with our own scripts for the force constants and sums", "known_error": "In our tests on crystals that r²SCAN makes magnetic metals, the highest optical frequency at Γ, without any longitudinal shift, was typically 4% from the measured one and at worst 19% (12 crystals), but it gave a stable ferromagnet (hcp Co) a large imaginary mode in two programs."}, "notes": ["The force constants are from frozen waves at 4 distinct wavevectors, on a superlattice that is at least 10 Å across.", "The electrons are smeared by 0.15 eV, which weakens any anomaly that comes from the Fermi surface.", "The sums over the modes are given whether or not the crystal survives to each temperature, and leave out anharmonicity, thermal expansion, the electrons' part and the spins' part.", "The k-points can move a metal's low modes far: in our tests a denser mesh raised one by half in one metal, and made a large imaginary one real in another.", "An instability that the Fermi surface causes between the calculated wavevectors could be missed, as could a weak one to a uniform strain.", "The Debye temperature is that of a Debye spectrum with the same mean frequency, and can lie far from the usual one, which rests on the sound waves.", "The dispersion's lines are in the reciprocal axes of the conventional cell, and run from Γ up to the wave that doubles the primitive cell. A point with * is interpolated, which is least sure for the lowest branches, and can make a real mode imaginary.", "The values leave out spin–orbit coupling.", "The remaining notes are on the crystal's structure and ground state.", "r²SCAN+U can choose the wrong magnetic order, or give one to a crystal that really has none."], "caution": "Some of these results are doubtful; see the notes after them.", "structure": {"cell": {"a": 5.114, "c": 9.931}, "sites": [["Ca", "2b", 0, 0, 0], ["Mn", "2c", "1/3", "2/3", 0.25], ["Sb", "2d", "2/3", "1/3", 0.25], ["O", "12i", 0.0134, 0.3758, 0.1432]], "relaxed_in": "r²SCAN+U (U = 1.7 eV on Mn)", "starting_structure": "a calculated one from the Alexandria database"}, "values": {"has_imaginary_modes": false, "highest_frequency_cm-1": 665, "optical_frequencies_at_gamma_cm-1": [70, 70, 103, 150, 150, 152, 166, 185, 185, 192, 198, 204, 204, 219, 219, 269, 269, 271, 271, 296, 296, 299, 317, 346, 346, 349, 349, 443, 443, 450, 450, 496, 496, 499, 499, 504, 504, 517, 528, 528, 528, 551, 560, 583, 600, 647, 647, 654, 654, 656, 664], "frequencies_at_zone_boundary_cm-1": {"A": [49, 49, 49, 49, 73, 73, 161, 161, 174, 174, 174, 174, 194, 194, 207, 207, 207, 207, 272, 272, 272, 272, 296, 296, 309, 309, 348, 348, 348, 348, 447, 447, 447, 447, 498, 498, 498, 498, 517, 517, 517, 517, 523, 523, 554, 554, 594, 594, 651, 651, 651, 651, 660, 660], "M": [64, 74, 76, 97, 97, 122, 141, 145, 156, 158, 169, 174, 187, 192, 198, 215, 221, 226, 257, 272, 275, 284, 289, 295, 300, 313, 322, 330, 336, 351, 465, 466, 466, 467, 481, 486, 494, 497, 505, 509, 509, 523, 524, 540, 552, 555, 558, 560, 643, 643, 643, 661, 662, 663], "L": [73, 73, 81, 81, 108, 108, 150, 150, 158, 158, 170, 170, 185, 185, 210, 210, 222, 222, 266, 266, 284, 284, 285, 285, 308, 308, 327, 327, 342, 342, 464, 464, 469, 469, 484, 484, 499, 499, 509, 509, 516, 516, 530, 530, 553, 553, 557, 557, 642, 642, 653, 653, 663, 663]}, "dispersion_cm-1": {"(ζ, 0, 0)": {"ζ = 0": [0, 0, 0, 70, 70, 103, 150, 150, 152, 166, 185, 185, 193, 198, 204, 204, 219, 219, 269, 269, 271, 271, 296, 296, 299, 317, 346, 346, 349, 349, 443, 443, 450, 450, 496, 496, 499, 499, 504, 504, 517, 528, 528, 528, 551, 560, 583, 601, 647, 647, 654, 654, 656, 664], "ζ = 1/4*": [48, 64, 74, 77, 112, 120, 128, 149, 154, 162, 175, 177, 188, 195, 195, 199, 224, 224, 266, 272, 278, 278, 290, 297, 302, 307, 335, 337, 345, 347, 453, 453, 457, 458, 489, 493, 497, 504, 504, 505, 513, 519, 526, 531, 551, 560, 571, 585, 642, 645, 650, 658, 660, 664], "ζ = 1/2": [64, 74, 76, 97, 97, 122, 141, 145, 156, 158, 169, 174, 187, 192, 198, 215, 221, 226, 257, 272, 275, 284, 289, 295, 300, 313, 322, 330, 336, 351, 465, 466, 466, 467, 481, 486, 494, 497, 505, 509, 509, 523, 524, 540, 552, 555, 558, 560, 643, 643, 643, 661, 662, 663]}, "(ζ, ζ, 0)": {"ζ = 0": [0, 0, 0, 70, 70, 103, 150, 150, 152, 166, 185, 185, 193, 198, 204, 204, 219, 219, 269, 269, 271, 271, 296, 296, 299, 317, 346, 346, 349, 349, 443, 443, 450, 450, 496, 496, 499, 499, 504, 504, 517, 528, 528, 528, 551, 560, 583, 601, 647, 647, 654, 654, 656, 664], "ζ = 1/3*": [83, 83, 87, 97, 101, 101, 135, 135, 159, 159, 174, 176, 176, 203, 207, 214, 217, 217, 253, 253, 280, 280, 306, 306, 306, 315, 315, 320, 334, 354, 464, 465, 470, 470, 473, 475, 494, 494, 513, 518, 518, 531, 531, 541, 544, 544, 556, 556, 643, 643, 643, 660, 661, 661], "ζ = 1/2": [64, 74, 76, 97, 97, 122, 141, 145, 156, 158, 169, 174, 187, 192, 198, 215, 221, 226, 257, 272, 275, 284, 289, 295, 300, 313, 322, 330, 336, 351, 465, 466, 466, 467, 481, 486, 494, 497, 505, 509, 509, 523, 524, 540, 552, 555, 558, 560, 643, 643, 643, 661, 662, 663]}, "(0, 0, ζ)": {"ζ = 0": [0, 0, 0, 70, 70, 103, 150, 150, 152, 166, 185, 185, 193, 198, 204, 204, 219, 219, 269, 269, 271, 271, 296, 296, 299, 317, 346, 346, 349, 349, 443, 443, 450, 450, 496, 496, 499, 499, 504, 504, 517, 528, 528, 528, 551, 560, 583, 601, 647, 647, 654, 654, 656, 664], "ζ = 1/4*": [27, 27, 39, 64, 64, 95, 155, 159, 159, 165, 183, 183, 193, 197, 204, 204, 214, 214, 270, 270, 272, 272, 294, 298, 301, 315, 347, 347, 349, 349, 444, 444, 449, 449, 497, 497, 499, 499, 508, 508, 519, 525, 525, 527, 551, 558, 587, 599, 648, 648, 653, 653, 657, 662], "ζ = 1/2": [49, 49, 49, 49, 73, 73, 161, 161, 174, 174, 174, 174, 194, 194, 207, 207, 207, 207, 272, 272, 272, 272, 296, 296, 309, 309, 348, 348, 348, 348, 447, 447, 447, 447, 498, 498, 498, 498, 517, 517, 517, 517, 523, 523, 554, 554, 594, 594, 651, 651, 651, 651, 660, 660]}}, "density_of_states": {"bin_width_cm-1": 40, "percent_of_modes": [0, 5, 4, 7, 10, 7, 6, 9, 7, 0, 0, 8, 13, 10, 2, 0, 11]}, "mean_frequency_cm-1": 359, "mean_frequency_by_element_cm-1": {"Ca": 187, "Mn": 290, "Sb": 182, "O": 429}, "debye_temperature_of_the_mean_frequency_K": 690, "widest_gap_cm-1": 85, "branch_groups": [{"branches": 18, "range_cm-1": [0, 227], "kinetic_energy_percent": {"O": 34, "Ca": 29, "Sb": 26, "Mn": 10}}, {"branches": 12, "range_cm-1": [252, 358], "kinetic_energy_percent": {"O": 64, "Mn": 24}}, {"branches": 18, "range_cm-1": [443, 601], "kinetic_energy_percent": {"O": 91}}, {"branches": 6, "range_cm-1": [641, 665], "kinetic_energy_percent": {"O": 97}}], "zero_point_energy_meV_per_atom": 66.8, "vibrational_free_energy_meV_per_atom": {"50 K": 67, "100 K": 65, "200 K": 56, "298 K": 40, "600 K": -45, "1000 K": -213}, "vibrational_entropy_J_per_K_mol_atoms": {"50 K": 1.3, "100 K": 4.6, "200 K": 12.2, "298 K": 19.0, "600 K": 34.0, "1000 K": 46.2}, "isochoric_heat_capacity_J_per_K_mol_atoms": {"50 K": 2.7, "100 K": 7.4, "200 K": 14.9, "298 K": 19.0, "600 K": 23.1, "1000 K": 24.3}, "isochoric_specific_heat_at_298_K_J_per_g_K": 0.547, "mean_on_site_force_constant_N_per_m": {"Ca": 93, "Mn": 333, "Sb": 376, "O": 200}, "rms_displacement_along_one_axis_at_298_K_Å": {"Ca": 0.091, "Mn": 0.079, "Sb": 0.076, "O": 0.093}, "rms_displacement_along_one_axis_at_0_K_Å": {"Ca": 0.05, "Mn": 0.04, "Sb": 0.034, "O": 0.058}, "rms_displacement_by_axis_at_298_K_Å": {"Ca": {"c": 0.081, "perpendicular to c": 0.096}, "Mn": {"c": 0.096, "perpendicular to c": 0.069}, "Sb": {"c": 0.085, "perpendicular to c": 0.072}, "O": {"c": 0.101, "perpendicular to c": 0.088}}}, "ground_state": {"method": "r²SCAN+U", "program": "dft", "energy_above_hull_meV_per_atom": 130, "magnetic_order": "ferromagnetic"}, "notes_on_the_results": {"notes": ["The zone's boundary is listed only where a wave doubles the cell. The softest mode there has 46% of its kinetic energy on Sb, 29% on O and 18% on Mn, and moves the atoms mostly perpendicular to c.", "It's calculated as a metal, without LO–TO splitting, so if the real crystal has a gap, the top of each band of modes may be too low.", "The forces are those of its calculated ferromagnetic order at 0 K.", "The remaining notes are on the crystal's structure and ground state.", "The crystal comes out as a metal with its U, which suits insulators: a U favours moments, and an order of charges or orbitals that would open a gap can be missed."]}, "run_times": {"this_property": ["r²SCAN+U single point, 48 runs (spin-polarised): from 32 s (18 atoms, 216 k-points) to 3.0 min (36 atoms, 108 k-points) on 16 vCPUs, summing to 75 min.", "phonopy, phonon spectrum and thermal properties from given force constants (18 atoms): 2 s on 4 vCPUs (Intel Xeon).", "phonopy, phonon density of states from given force constants (18 atoms): 2 s on 4 vCPUs (Intel Xeon).", "phonopy, phonon dispersion from given force constants (18 atoms): 1 s on 4 vCPUs (Intel Xeon).", "Together these used 20 vCPU-hours."]}}